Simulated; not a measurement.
{"formula": "NaOsBr5", "space_group": "C2/c", "property": "refractive index and optical absorption", "method": {"name": "r²SCAN+rVV10 by independent particles, moved to HSE06's gap, without excitons, local fields, phonons or spin–orbit coupling", "program": "dft", "known_error": "We have no test on magnets, and in our tests on 54 other crystals with direct gaps over 1.2 eV, it missed the refractive index measured below the gap by 3% on average."}, "notes": ["Spin–orbit coupling, which is left out, may change the gap and this spectrum.", "The onsets share the error of HSE06's gap. In our one test on a magnet of a 4d or 5d metal HSE06's gap was about 2 eV wider than the measured one, and in 44 magnetic insulators of 3d metals it missed by 0.7 eV on average.", "The remaining notes are on the crystal's structure and ground state.", "Without a U, the gap in r²SCAN+rVV10 of a compound with moments on an open d shell can be several times too narrow.", "The magnetic orders were compared without spin–orbit coupling, which is strong on Os, and can change which is lowest.", "r²SCAN+rVV10 can choose the wrong magnetic order, or give one to a crystal that really has none."], "caution": "Some of these results are doubtful; see the notes after them.", "values": {"refractive_index_at_long_wavelengths": 2.47, "electronic_permittivity": 6.1, "refractive_index_at_589_nm": 2.63, "refractive_index_at_589_nm_by_polarisation": {"along b": 2.47, "nearly perpendicular to the bc plane": 2.48, "at 4° from c": 2.95}, "birefringence_at_long_wavelengths": 0.135, "birefringence_at_589_nm": 0.481, "abbe_number": null, "onset_of_direct_absorption_at_1_per_μm_eV": 1.33, "onset_above_band_gap_eV": 0.08, "onset_of_direct_absorption_at_10_per_μm_eV": 1.55, "direct_absorption_at_589_nm_per_μm": 8.3, "efficiency_of_an_ideal_solar_cell_0.5_μm_thick_by_direct_absorption_percent": 31.2}, "structure": {"cell": {"a": 7.976, "b": 11.381, "c": 8.977, "beta": 108.84}, "sites": [["Na", "4e", 0, 0.3868, 0.25], ["Os", "4a", 0, 0, 0], ["Br", "4e", 0, 0.0977, 0.25], ["Br", "8f", 0.1289, 0.1879, 0.625], ["Br", "8f", 0.1977, 0.4216, 0.9564]], "relaxed_in": "r²SCAN+rVV10", "starting_structure": "a calculated one from the Alexandria database"}, "ground_state": {"method": "r²SCAN+rVV10", "program": "dft", "energy_above_hull_meV_per_atom": 60, "magnetic_order": "antiferromagnetic"}, "notes_on_the_results": {"notes": ["Every transition is moved up by 0.91 eV, which makes the least direct gap 1.27 eV, as in HSE06. That is also its band gap, to within 0.02 eV.", "The transition across r²SCAN+rVV10's least direct gap is forbidden or nearly so: its Kane energy 2|p|²/m is under 0.01 eV. No transition at that point up to 3.0 eV higher has a mean Kane energy of 1 eV.", "The polarisations' onsets lie close together: their spread, from where one reaches 1 per μm to where all do, is 0.03 eV.", "Up to 8 eV, the mean ε₂, smoothed by 0.1 eV, has 5 peaks, of which the lowest in energy and the most prominent are 2.6 at 1.6 eV, 4.7 at 2.8 eV, 4.8 at 5.1 eV and 3.8 at 6.6 eV.", "Light of 589 nm lies above the direct gap, so the index there is the real part of a complex one, which we haven't tested and which can change fast with the wavelength. The mean index rises by 0.2124 from 656 to 486 nm, for an Abbe number of 7.8, which doesn't count, since the crystal absorbs at or near those wavelengths.", "Sunlight (AM1.5G) offers 37.1 mA/cm² above the band gap of 1.26 eV, of which a film 500 nm thick on a mirror, with no reflection at its front, absorbs 35.2. With only the radiative loss of a perfect absorber with that gap, a film's efficiency would be 31.2%. That is as uncertain as the absorption near the edge.", "The shift exceeds the gap that it corrects, so the strength of the absorption near the edge is uncertain. Where that absorption is strong, the index is uncertain too, even at long wavelengths. In a magnet one shift for all transitions is crude, and those within an ion's own shell, which colour many such crystals, are missing. If p, d or f levels of Os form a band edge, spin–orbit coupling mixes them, which can brighten a weak or forbidden transition, though not one that parity forbids.", "The remaining notes are on the crystal's structure and ground state.", "The crystal's relaxation moved far from the starting structure.", "The crystal's strongest bonds, judged by their lengths, formed layers before its relaxation, and now form a three-dimensional network.", "By the formula's charges, its Os has four 5d electrons, and in an octahedron spin–orbit coupling usually leaves such an ion with no moment (J = 0). So the real crystal may well have no moments on Os, and no order of them. In our tests K₂OsBr₆ and Ba₂YIrO₆ kept their moments even with the coupling, though both are really non-magnetic (Warzanowski et al., doi:10.1103/PhysRevB.108.125120, 2023; and Hammerath et al., arXiv:1707.06027, 2017)."]}, "run_times": {"this_property": ["HSE06 single point with band energies (28 atoms, 12 k-points, bands at 6 k-points, spin-polarised): 58 s on 32 vCPUs (Intel Xeon).", "r²SCAN+rVV10 single point with independent-particle optics (28 atoms, 120 k-points, 60-point k-mesh for the optics, 277 bands, k·p interpolation between the k-points, spin-polarised): 2.2 min on 16 vCPUs (Intel Xeon).", "r²SCAN+rVV10 single point with independent-particle optics (28 atoms, 120 k-points, 1 k-point for the optics, 56 empty bands, spin-polarised): 2.1 min on 16 vCPUs (Intel Xeon).", "Together these used 99 vCPU-minutes."]}}